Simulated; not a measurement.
{"formula": "CaZrCu2", "space_group": "P4/mmm", "property": "relaxed structure and formation energy", "method": {"name": "r²SCAN", "program": "dft", "known_error": "On alloys and other crystals with few anions or none in our tests, it missed measured formation enthalpies by 0.05 eV per atom and volumes by 1.5% on average. Its competing phases and elements may have used any of our builds. Put on one zero, their energies agreed within 0.13 meV per atom in nine of ten, but about one magnetic run in fifty ended in another state."}, "notes": ["A learned potential took the relaxation's first steps, and DFT finished it. No distortion of lower symmetry was looked for, except any that an order of spins or orbitals brings, so the crystal may be unstable against one.", "The hull is built from a list of measured and predicted phases of these elements, in the same method. Most of those were relaxed by a learned potential and then loosely by DFT, which in a few left the potential's cell as it was.", "In our tests the cohesive energies of 22 transition metals missed by 0.4 eV per atom on average, and a compound carries its elements' errors in proportion.", "The states at the Fermi level are averaged over about 0.1 eV.", "The formation energy is relative to fcc Ca, ω-Zr (lower in r²SCAN than its usual form) and fcc Cu.", "Our list of phases has no other structure of this formula, so none was compared."], "caution": "Some of these results are doubtful; see the notes after them.", "values": {"formation_energy_eV_per_atom": -0.069, "energy_above_hull_meV_per_atom": 77, "cohesive_energy_eV_per_atom": 3.96, "band_gap_eV": 0.0, "states_at_fermi_level_per_eV_per_atom": 0.68, "unenhanced_sommerfeld_coefficient_mJ_per_K2_per_mol_of_atoms": 1.61, "density_g_per_cm3": 5.48, "volume_Å3_per_atom": 19.57, "magnetic_order": "antiferromagnetic", "kind_of_order_is_decided_in_this_method": false, "net_moment_μB_per_formula_unit": 0.0, "dimensions_of_bonding": 3, "is_polar": false, "nearest_neighbours_Å": {"Zr–Cu": 2.75, "Ca–Cu": 3.15}, "neighbours": {"Ca": "8 Cu at 3.15 Å, 4 Ca at 3.36 Å and 2 Zr at 3.46 Å", "Zr": "8 Cu at 2.75 Å, 4 Zr at 3.36 Å and 2 Ca at 3.46 Å", "Cu": "4 Zr at 2.75 Å, 5 Cu (1 at 2.78 and 4 at 3.36 Å) and 4 Ca at 3.15 Å"}, "lowest_mixture_of_other_formulas": [{"formula": "Zr7Cu10", "space_group": "Cmce", "share_of_atoms": 0.607, "formation_energy_eV_per_atom": -0.183, "structure_is_from": "the Materials Project"}, {"formula": "Ca2Cu", "space_group": "Pnma", "share_of_atoms": 0.321, "formation_energy_eV_per_atom": -0.084, "structure_is_from": "the Materials Project"}, {"formula": "CaCu", "space_group": "P2_1/m", "share_of_atoms": 0.071, "formation_energy_eV_per_atom": -0.108, "structure_is_from": "the Materials Project"}], "energy_above_that_mixture_meV_per_atom": 77}, "structure": {"cell": {"a": 3.363, "c": 6.919}, "sites": [["Ca", "1a", 0, 0, 0], ["Zr", "1b", 0, 0, 0.5], ["Cu", "2h", 0.5, 0.5, 0.2993]], "relaxed_in": "r²SCAN", "before_relaxation": {"source": "a calculated one from the Alexandria database", "space_group": "P4/mmm", "cell": {"a": 3.383, "c": 6.96}, "sites": [["Ca", "1a", 0, 0, 0], ["Zr", "1b", 0, 0, 0.5], ["Cu", "2h", 0.5, 0.5, 0.2953]]}}, "notes_on_the_results": {"notes": ["The magnetic order is undecided, since the lowest states are too close to rank with confidence. DFT often gives a metal weak moments that the real one lacks, so this one's may not be real."]}, "run_times": {"relaxation_and_ground_state": ["The learned potential PET-MAD, first guess at the structure, which DFT may not use (4 atoms): 10 s on 4 vCPUs (Intel Xeon).", "r²SCAN single point, 12 runs: from 4 s (4 atoms, 432 k-points, light settings) to 25 s (8 atoms, 256 k-points, spin-polarised, light settings) on 4 vCPUs (AMD EPYC), summing to 2.1 min.", "r²SCAN single point (8 atoms, 1,350 k-points, spin-polarised): 15 s on 16 vCPUs (AMD EPYC).", "r²SCAN relaxation, 2 runs (4 atoms, 486 k-points): 11 s (6 steps) and 16 s (spin-polarised, 5 steps) on 4 vCPUs (AMD EPYC).", "r²SCAN relaxation, 3 runs (4 atoms, 2,700 k-points): from 9 s (spin-polarised, 2 steps) to 23 s (spin-polarised, 6 steps) on 16 vCPUs, summing to 42 s.", "r²SCAN single point with band energies (8 atoms, 1,350 k-points, bands at 162 k-points, spin-polarised): 25 s on 16 vCPUs (Intel Xeon).", "Together these used 33 vCPU-minutes."]}}